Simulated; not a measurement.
{"formula": "Sr2Pt3ZnGa4", "space_group": "P-4m2", "property": "relaxed structure and formation energy", "method": {"name": "r²SCAN", "program": "our DFT code", "known_error": "On alloys and other crystals with few anions or none in our tests, it missed measured formation enthalpies by 0.05 eV per atom and volumes by 1.5% on average. Its competing phases and elements may have used one too. Put on one zero, their energies agreed within 0.13 meV per atom in nine of ten, but about one magnetic run in fifty ended in another state."}, "notes": ["A learned potential took the relaxation's first steps, and DFT finished it. No distortion of lower symmetry was looked for, except any that an order of spins or orbitals brings, so the crystal may be unstable against one.", "The values with spin–orbit coupling rest on a further run, with no atom moved. All the others leave it out. In our tests on six compounds, our DFT code and VASP differed by 0.01 eV per atom on average in the coupling's effect on the formation energy.", "The hull is built from a list of measured and predicted phases of these elements, in the same method. Most of those were relaxed by a learned potential and then loosely by DFT, which in a few left the potential's cell as it was.", "In our tests the cohesive energies of 22 transition metals missed by 0.4 eV per atom on average, and a compound carries its elements' errors in proportion.", "The states at the Fermi level are averaged over about 0.1 eV.", "A label such as Pt1 counts that element's sites, in the structure's order.", "The formation energy is relative to fcc Sr (ferromagnetic in r²SCAN, unlike the real metal; the moments lower that metal by about 8 meV per Sr atom), fcc Pt, hcp Zn and α-Ga.", "Our list of phases has no other structure of this formula, so none was compared."], "structure": {"cell": {"a": 4.379, "c": 10.371}, "sites": [["Sr", "2g", 0, 0.5, 0.249], ["Pt", "1a", 0, 0, 0], ["Pt", "2g", 0, 0.5, 0.6273], ["Zn", "1b", 0.5, 0.5, 0], ["Ga", "1c", 0.5, 0.5, 0.5], ["Ga", "1d", 0, 0, 0.5], ["Ga", "2g", 0, 0.5, 0.8719]], "relaxed_in": "r²SCAN", "before_relaxation": {"source": "a calculated one from the Alexandria database", "space_group": "P-4m2", "cell": {"a": 4.389, "c": 10.611}, "sites": [["Sr", "2g", 0, 0.5, 0.2503], ["Pt", "1a", 0, 0, 0], ["Pt", "2g", 0, 0.5, 0.6283], ["Zn", "1b", 0.5, 0.5, 0], ["Ga", "1c", 0.5, 0.5, 0.5], ["Ga", "1d", 0, 0, 0.5], ["Ga", "2g", 0, 0.5, 0.8702]]}}, "values": {"formation_energy_eV_per_atom": -0.811, "energy_above_hull_meV_per_atom": 13, "cohesive_energy_eV_per_atom": 4.16, "band_gap_eV": 0.0, "states_at_fermi_level_per_eV_per_atom": 0.46, "unenhanced_sommerfeld_coefficient_mJ_per_K2_per_mol_of_atoms": 1.08, "density_g_per_cm3": 9.23, "volume_Å3_per_atom": 19.88, "magnetic_order": "none", "formation_energy_with_spin_orbit_eV_per_atom": -0.792, "band_gap_with_spin_orbit_eV": 0.0, "states_at_fermi_level_with_spin_orbit_per_eV_per_atom": 0.47, "dimensions_of_bonding": 3, "is_polar": false, "nearest_neighbours_Å": {"Pt–Ga": 2.54, "Zn–Ga": 2.56, "Sr–Ga": 3.34}, "neighbours": {"Sr": "8 Ga (4 at 3.34 and 4 at 3.40 Å), 6 Pt (4 at 3.35 and 2 at 3.39 Å) and 2 Zn at 3.39 Å", "Pt1": "4 Ga at 2.56 Å, 4 Zn at 3.10 Å and 4 Sr at 3.39 Å [distorted cuboctahedron]", "Pt2": "5 Ga (1 at 2.54 and 4 at 2.56 Å) and 4 Sr at 3.35 Å", "Zn": "4 Ga at 2.56 Å, 4 Pt at 3.10 Å and 4 Sr at 3.39 Å [distorted cuboctahedron]", "Ga1 and Ga2": "4 Pt at 2.56 Å, 4 Ga at 3.10 Å and 4 Sr at 3.40 Å", "Ga3": "3 Pt (1 at 2.54 and 2 at 2.56 Å), 2 Zn at 2.56 Å and 4 Sr at 3.34 Å"}, "lowest_mixture_of_other_formulas": [{"formula": "Sr2Pt3Ga5", "space_group": "Ibam", "share_of_atoms": 0.556, "formation_energy_eV_per_atom": -0.857, "structure_is_from": "Alexandria"}, {"formula": "SrPtGa2", "space_group": "Cmcm", "share_of_atoms": 0.178, "formation_energy_eV_per_atom": -0.835, "structure_is_by_analogy": true}, {"formula": "SrPt2Zn4", "space_group": "P4_2/mnm", "share_of_atoms": 0.156, "formation_energy_eV_per_atom": -0.633, "structure_is_by_analogy": true}, {"formula": "Sr2Pt4ZnGa3", "space_group": "P-4m2", "share_of_atoms": 0.111, "formation_energy_eV_per_atom": -0.904, "structure_is_from": "Alexandria"}], "energy_above_that_mixture_meV_per_atom": 13}, "notes_on_the_results": {"notes": ["No lower state came from starting with parallel spins."]}, "run_times": {"relaxation_and_ground_state": ["The learned potential PET-MAD, first guess at the structure, which DFT may not use (10 atoms): 13 s on 4 vCPUs (AMD EPYC).", "Our DFT code, r²SCAN single point, 5 runs (10 atoms): from 17 s (192 k-points, light settings) to 38 s (192 k-points, spin-polarised, light settings) on 4 vCPUs, summing to 2.5 min.", "Our DFT code, r²SCAN relaxation (10 atoms, 196 k-points, 5 steps): 13 s on 16 vCPUs (AMD EPYC).", "Our DFT code, r²SCAN single point with band energies (10 atoms, 256 k-points, bands at 115 k-points): 31 s on 16 vCPUs (AMD EPYC).", "Our DFT code, r²SCAN single point with density of states (10 atoms, 147 k-points, 1,176-point k-mesh for the density of states): 15 s on 16 vCPUs (AMD EPYC).", "Our DFT code, r²SCAN+SOC single point with density of states (10 atoms, 147 k-points, 1,176-point k-mesh for the density of states): 54 s on 16 vCPUs (AMD EPYC).", "Together these used 41 vCPU-minutes."]}}